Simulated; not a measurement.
{"material": "amorphous As₂₇Se₄₇Te₁₈S₈", "family": "infrared chalcogenide glasses", "design": {"base": "Se", "second": "Te", "second_percent": 18, "third": "As", "third_percent": 27, "fourth": "S", "fourth_percent": 8}, "nominal_atomic_percent": {"As": 27.0, "S": 8.0, "Se": 47.0, "Te": 18.0}, "method": "One cell of this glass, which learned potentials quenched from the melt and DFT then relaxed. One cell's values scatter about the glass's. The melts were cooled under a load, which was chosen to bring six trial glasses near their measured densities. So fast a quench leaves more disorder than a real glass has, and the composition may really crystallise or unmix. VASP then calculated the cells in r²SCAN+rVV10 at one k-point, without spin. A cell counts as relaxed if no force is over 0.15 eV/Å. A learned potential proposes how the ions follow a strain or a field, and directions in which it slides are pinned. That can leave one cell's modulus a fifth too high. The moduli are Voigt's averages, an upper bound. Neighbours are counted within 0.4 Å of the sum of their covalent radii but not across four-membered rings, and their means are over the atoms. The mean bond length averages each kind of bond's median. The formation energy is from the elements' crystals and molecules, whose runs had their own cutoff and k-meshes, with no correction. The electrons' responses are plain r²SCAN's. The spectrum is of independent electrons on a finer mesh, with the empty bands raised by HSE06's shift. Tauc's line is fitted where α is 100,000 to 400,000 per cm. The index is at 1550 nm, from that spectrum alone. The index leaves out the defects' absorption, below the Tauc gap or under 0.25 eV in r²SCAN. A nearly gapless cell's index can be a fifth from the others'.", "check_against_measurements": {"summary": "Against measurements on chalcogenide films and glasses, this method's mean error, and its root-mean-square error in a change, were: density 3% low and 4% (32 cases, and 1 with no value); Young's modulus 14% low and 20% (32 cases); index 7% high and 11% (18 cases); dielectric constant κ 4% high and 24% (8 cases, and 2 with no value); Tauc gap 22% low and 29% (27 cases). Over amorphous materials of all sorts, they were 1% high and 2% for 50 bond lengths, and 1% high and 13% for 53 coordination numbers. Between like materials the Tauc gap did no better than predicting no change. There were too few cases to judge dielectric constant κ. No formation energy or thermal conductivity was compared.", "properties": {"density": {"bar": "met", "least_change_taken_as_resolved": "10%"}, "Young's modulus": {"bar": "missed, with an error in a change of 20%, against a bar of 13% and 44% for predicting no change", "least_change_taken_as_resolved": "22%"}, "refractive index": {"bar": "missed, with an error in a change of 11%, against a bar of 3.5% and 22% for predicting no change", "least_change_taken_as_resolved": "13%"}, "mean bond length": {"bar": "missed, with an error in a change of 2.7% among films, against a bar of 2% and 22% for predicting no change", "least_change_taken_as_resolved": "4%"}, "mean coordination number": {"bar": "missed, with an error in a change of 13% (15% among films), against a bar of 10% and 69% for predicting no change", "least_change_taken_as_resolved": "17%"}}, "failed": {"Tauc gap, between like materials": "an error in a change of 29%, against a bar of 9% and 24% for predicting no change"}}, "atoms_in_the_cell": {"As": 26, "S": 8, "Se": 46, "Te": 18}, "density_g_per_cm3": 4.601, "youngs_modulus_gpa": 16.375, "mean_coordination": 2.286, "mean_bond_length_angstrom": 2.46, "formation_energy_ev_per_atom": 0.004, "static_dielectric_constant": 13.374, "refractive_index": 3.113, "tauc_gap_ev": 1.178, "bulk_modulus_gpa": 14.914, "shear_modulus_gpa": 6.217, "electronic_dielectric_constant": 9.166, "hse06_gap_between_levels_at_gamma_ev": 1.217, "failures": [], "structure_from_the_learned_potential": {"cubic_cell_side_angstrom": 14.291, "positions_angstrom": {"As": [[0.007, 8.343, 7.11], [6.025, 12.507, 10.531], [5.114, 8.214, 0.394], [5.804, 6.627, 11.519], [12.532, 8.041, 4.059], [11.965, 9.316, 7.099], [9.158, 5.001, 8.024], [14.263, 12.6, 13.194], [11.882, 0.905, 14.033], [13.805, 1.569, 3.817], [2.414, 9.654, 2.974], [0.742, 1.632, 8.281], [7.628, 6.124, 2.62], [3.414, 9.614, 6.474], [12.344, 10.69, 10.103], [0.822, 9.328, 12.155], [3.561, 13.403, 13.715], [11.077, 4.606, 5.114], [5.42, 0.132, 2.13], [2.327, 0.588, 5.041], [7.499, 1.099, 9.947], [8.507, 7.671, 13.318], [4.802, 12.632, 4.948], [7.855, 11.19, 3.97], [5.082, 2.261, 13.41], [9.989, 9.062, 1.919]], "S": [[10.513, 4.757, 9.943], [10.582, 6.122, 6.733], [6.099, 14.004, 8.863], [13.608, 10.43, 13.42], [7.833, 8.389, 2.156], [3.374, 11.53, 12.393], [13.746, 6.833, 5.486], [10.085, 10.542, 3.64]], "Se": [[9.03, 3.47, 4.674], [9.421, 12.598, 10.419], [8.456, 13.32, 4.868], [4.675, 0.688, 5.614], [12.463, 2.632, 12.412], [9.63, 9.71, 12.571], [0.181, 13.174, 1.227], [7.96, 7.137, 8.252], [12.659, 2.369, 7.815], [4.45, 9.594, 4.265], [6.261, 3.213, 9.801], [12.342, 11.589, 7.85], [10.975, 6.34, 3.34], [1.187, 13.94, 7.039], [7.257, 1.639, 2.318], [0.256, 3.39, 5.264], [3.292, 9.75, 0.709], [8.181, 6.729, 11.127], [9.538, 1.06, 13.915], [10.582, 6.63, 13.875], [11.988, 13.162, 12.676], [3.85, 0.726, 11.954], [3.757, 4.117, 12.7], [1.679, 5.585, 10.083], [1.089, 10.147, 5.911], [0.458, 10.401, 10.013], [6.804, 10.471, 9.44], [3.654, 12.032, 10.267], [9.138, 1.374, 8.19], [1.906, 7.316, 3.124], [2.831, 7.589, 9.695], [0.413, 0.203, 10.184], [5.325, 6.401, 3.121], [7.406, 10.017, 5.955], [5.877, 13.164, 0.097], [9.456, 10.842, 0.327], [5.298, 8.835, 12.363], [11.52, 8.535, 9.326], [1.218, 3.553, 1.53], [5.11, 7.06, 9.23], [2.65, 12.812, 3.839], [4.051, 11.838, 7.092], [3.96, 1.848, 1.25], [12.239, 0.354, 5.203], [13.487, 7.526, 12.174], [13.096, 12.534, 4.575]], "Te": [[4.165, 5.607, 0.642], [6.69, 4.137, 5.882], [2.434, 3.815, 3.987], [3.969, 2.7, 8.785], [13.325, 4.798, 1.778], [12.275, 12.09, 2.212], [0.591, 1.877, 12.107], [10.915, 0.224, 9.656], [12.735, 4.616, 9.139], [8.74, 11.39, 8.097], [14.144, 8.038, 1.847], [7.132, 4.865, 0.236], [9.879, 4.084, 14.129], [0.93, 5.718, 12.528], [3.744, 4.583, 6.786], [6.935, 6.921, 5.828], [11.749, 2.629, 2.543], [9.103, 14.201, 2.408]]}}, "structure_relaxed_by_dft": {"cubic_cell_side_angstrom": 14.319, "positions_angstrom": {"As": [[0.15, 8.756, 7.017], [5.87, 12.842, 10.464], [5.004, 7.81, 0.527], [5.791, 6.285, 11.463], [12.973, 7.877, 3.899], [12.129, 9.603, 6.946], [9.201, 5.441, 8.091], [0.122, 12.432, 13.49], [11.619, 0.398, 14.071], [13.994, 1.736, 3.57], [2.48, 9.765, 2.701], [0.674, 1.731, 8.417], [8.042, 5.788, 2.5], [3.385, 9.838, 6.236], [12.279, 10.479, 10.195], [0.719, 9.156, 12.491], [3.554, 13.28, 13.74], [11.199, 4.847, 5.266], [5.471, 0.097, 2.111], [2.19, 0.748, 5.084], [7.418, 1.304, 9.896], [8.592, 7.527, 13.24], [4.761, 12.939, 4.915], [8.089, 11.168, 4.016], [4.847, 2.308, 13.619], [9.901, 8.872, 1.956]], "S": [[10.861, 5.159, 9.806], [10.292, 6.508, 6.465], [6.161, 14.184, 8.682], [14.017, 10.318, 14.163], [7.812, 8.048, 2.459], [3.552, 11.503, 12.25], [13.995, 6.95, 5.683], [10.154, 10.151, 3.809]], "Se": [[9.234, 3.385, 4.825], [9.328, 13.059, 10.881], [8.788, 13.271, 4.867], [4.544, 0.969, 5.562], [12.359, 2.379, 12.648], [9.994, 9.465, 12.765], [14.31, 13.341, 1.393], [7.926, 7.55, 8.439], [12.658, 2.311, 7.843], [4.487, 9.945, 4.032], [6.409, 3.476, 9.2], [12.418, 11.721, 8.106], [11.243, 6.257, 3.281], [1.155, 14.1, 7.11], [7.314, 1.571, 2.372], [0.146, 3.795, 4.804], [3.486, 9.715, 0.542], [8.215, 6.379, 11.165], [9.328, 0.547, 13.708], [10.496, 6.198, 13.94], [12.208, 12.876, 12.596], [3.506, 0.789, 12.113], [3.49, 4.167, 12.866], [1.322, 6.092, 9.649], [1.102, 10.412, 5.558], [0.377, 10.519, 10.513], [6.807, 10.711, 9.766], [3.539, 12.235, 10.17], [9.225, 1.628, 8.37], [2.4, 7.402, 3.187], [2.875, 7.883, 9.852], [0.3, 0.199, 10.237], [5.992, 5.228, 3.62], [7.343, 10.485, 6.212], [5.908, 13.377, 14.239], [9.175, 10.588, 0.354], [5.46, 8.407, 12.554], [11.842, 8.389, 9.022], [1.006, 2.845, 0.996], [5.07, 7.208, 9.275], [2.572, 13.019, 3.867], [4.087, 11.977, 7.046], [3.871, 1.831, 1.463], [12.222, 0.631, 5.003], [13.203, 7.587, 12.342], [13.053, 12.759, 4.687]], "Te": [[3.302, 5.67, 0.653], [7.076, 4.301, 5.817], [2.692, 3.98, 4.486], [3.901, 3.077, 8.922], [13.175, 3.939, 0.446], [12.283, 11.999, 2.389], [0.732, 1.565, 12.355], [10.992, 0.427, 9.87], [12.81, 4.805, 8.522], [9.012, 11.52, 8.79], [0.23, 6.952, 1.958], [6.906, 4.857, 0.254], [9.422, 3.814, 13.909], [0.525, 5.663, 12.028], [3.493, 4.977, 6.937], [6.914, 7.956, 6.09], [11.735, 2.478, 2.464], [9.098, 14.062, 2.343]]}}, "run_times": ["melt and quench on a learned NEP in LAMMPS, and an anneal on PET-MAD-S 1.6, 6 runs (98 to 102 atoms): 993 to 1,487 s each on 4 vCPUs (AMD EPYC).", "r²SCAN+rVV10 relaxation in VASP, 6 runs (98 to 102 atoms): 1,087 to 4,787 s each on 16 vCPUs (AMD EPYC).", "r²SCAN response to a field in VASP, 3 runs (98 to 102 atoms): 1,884 to 4,282 s each on 16 vCPUs (AMD EPYC).", "r²SCAN+rVV10 force constants in VASP, 3 runs (98 to 102 atoms): 592 to 766 s each on 16 vCPUs (AMD EPYC, Intel Xeon).", "r²SCAN+rVV10 elastic constants in VASP, 5 runs (98 to 102 atoms): 830 to 1,469 s each on 16 vCPUs (AMD EPYC, Intel Xeon).", "HSE06 levels in VASP, 3 runs (98 to 102 atoms): 290 to 440 s each on 16 vCPUs (AMD EPYC, Intel Xeon).", "r²SCAN optical spectrum in VASP, 3 runs (98 to 102 atoms): 574 to 1,052 s each on 16 vCPUs (AMD EPYC, Intel Xeon)."]}